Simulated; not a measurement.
{"formula": "TlAgTeF6", "space_group": "P3", "property": "band gap", "method": {"name": "HSE06, without phonons or spin–orbit coupling, but for the values that name the coupling", "program": "dft"}, "notes": ["HSE06's band edges were sought on its k-mesh, at points where the ground state's bands lie at or near their edges, and where its own levels pointed to a narrower gap. So a place that symmetry doesn't fix is usually taken from those bands, and is only rough.", "The change that spin–orbit coupling makes to the gap is from HSE06 made self-consistent with it.", "In our tests on five halides of Tl or Pb, HSE06's gap with the coupling was 0.4 to 1.0 eV narrower than the measured one.", "Coordinates of k are in the reciprocal axes of the conventional cell."], "structure": {"cell": {"a": 6.425, "c": 4.305}, "sites": [["Tl", "1a", 0, 0, 0], ["Ag", "1b", "1/3", "2/3", 0.468], ["Te", "1c", "2/3", "1/3", 0.4325], ["F", "3d", 0.3177, 0.0178, 0.5484], ["F", "3d", 0.4606, 0.3736, 0.1364]], "relaxed_in": "r²SCAN", "starting_structure": "a calculated one from the Alexandria database"}, "values": {"band_gap_eV": 4.7, "gap_type": "indirect", "valence_top_at": "Γ", "conduction_bottom_at": "near k = (0.33, 0.33, 0.01)", "least_direct_gap_eV": 5.01, "least_direct_gap_at": "K", "band_gap_with_spin_orbit_eV": 4.62, "least_direct_gap_with_spin_orbit_eV": 4.87}, "ground_state": {"method": "r²SCAN", "program": "dft", "energy_above_hull_meV_per_atom": 57, "band_gap_eV": 3.7, "band_gap_with_spin_orbit_eV": 3.53, "magnetic_order": "none"}, "notes_on_the_results": {"notes": ["The remaining notes are on the crystal's structure and ground state.", "The crystal's relaxation began in space group P1 with 9 atoms in the primitive cell, and ended within 0.03 Å of the higher symmetry of space group P3."], "on_the_method": {"known_error": "In our tests on ten ionic halides to which it gave 4 to 6 eV, HSE06 was 1.1 to 2.6 eV narrower than the measured band gap."}}, "run_times": {"this_property": ["HSE06 single point with band energies, 2 runs (9 atoms): 17 s (45 k-points, bands at 9 k-points) and 17 s (36 k-points, bands at 1 k-point) on 16 vCPUs (AMD EPYC).", "HSE06+SOC single point with band energies (9 atoms, 36 k-points, bands at 1 k-point): 1.9 min on 16 vCPUs (Intel Xeon).", "Together these used 39 vCPU-minutes."]}}